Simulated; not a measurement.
{"step": "H2O* + O* → 2 OH*", "face": "Ir(100)", "about": "Part of a network of reactions for the thermal atomic layer deposition of Ir on itself. The slab was cut from the crystal at rev-vdW-DF2's lattice (a = 3.859 Å), and is 7.7 Å thick, with its lowest 60% of atoms held. In rev-vdW-DF2 its surface energy is 22% above that of the lowest face that was tried, (111). In rev-vdW-DF2's tests of this slab with Cl, CO and an adatom, a finer k-mesh than the energies' moved an energy of adsorption by up to 0.009 eV (0.5%), a wider cell (where the site was the same) by 0.02 eV (0.9%), and more held layers by 0.06 eV (3.3%), where the percentages are of those energies' mean size. This face is as it was cut. A real clean Ir(100) takes on a denser, nearly hexagonal top layer, which many adsorbates undo, and which wasn't calculated.", "method": "Plane-wave PAW DFT in our DFT code. rev-vdW-DF2 made the structures and vibrations, from starts that learned potentials proposed, and r²SCAN+rVV10, optB88-vdW and RPBE are single points on those structures. optB88-vdW is close kin to rev-vdW-DF2, so their agreement shows little, and RPBE has no dispersion, so it binds large fragments too weakly. A star marks what is adsorbed. Each fragment is alone in its cell on a clean face, where a film that grows is crowded and rough. Energies are electronic, with no zero-point energy unless they say so. The slab is Ir80, with its lowest 48 atoms held, in a cell of 1.19 nm² by 22.5 Å, with a dipole correction. Its k-mesh is 2×2 shifted for structures and 3×3 shifted for energies, which are extrapolated from a Gaussian smearing of 0.2 eV. Each energy had a search for lower electronic states. rev-vdW-DF2's also tested for a magnet, and the other methods have spin only where it found one. Wavenumbers are with the slab held still, so by the reduced mass the stretch of a bond to one of its atoms is too low, by up to about half where that atom is much the lighter. Reactants and products are each at their lowest found, and apart, from runs that aren't among those timed here. Atoms count as bonded within 1.22 times the sum of their covalent radii plus 0.1 Å, and hollows of different stacking aren't told apart.", "search": "The learned potential PET-MAD began 18 scans and 40 guesses with the bonds half made, and refined the lowest, which it also tried at 24 other places. Another learned potential climbed from 32 copies of the lowest tops. DFT tried 2 of the lowest paths, and a lower one may exist. Moves between sites and conformers are taken to be faster than the step. One calculator jumped between all these structures, which is the likely cause of any warning on its trajectory's energy.", "known_errors": ["Against 15 barriers of small molecules on Ru, Rh, Ir and NiAl, derived from measurements (three are those of functionals that match molecular beams, one of them RPBE), the mean absolute error was 0.41 eV (46% of the mean size) in rev-vdW-DF2, 0.50 (55%) in r²SCAN+rVV10, 0.35 (39%) in optB88-vdW and 0.16 (18%) in RPBE. On average rev-vdW-DF2 put the 7 from the gas 0.56 eV (77%) too low, the 5 splittings on the surface 0.29 eV (31%) too low and the 3 recombinations 0.28 eV (22%) too high. In rev-vdW-DF2, 29 differences between them of over 0.2 eV (0.87 on average) were 58% off, and 86% had the right sign. So rev-vdW-DF2 missed our pass mark (0.2 eV and 25%, with differences under 50% off and 85% right in sign). RPBE met it. Trends between faces are barely tested. No measured case had a halogen, a precursor or a large ligand, or was on Mo or a silicide.", "A random 162 steps were searched again on PET-MAD alone, about three times as hard and from another seed. In rev-vdW-DF2 its top was over 0.1 eV lower (about 14% of a typical barrier) in 24, and that much higher in 11. Only 10 of the lower ones were converged saddles that lead to the products, and those were at most 0.5 eV lower.", "As a test of the program alone, VASP made r²SCAN+rVV10 single points on the same structures for 1099 steps of smaller fragments without spin. Its barriers differed from our DFT code's by a mean 0.004 eV (0.6% of their mean size), and by at most 0.03."], "outcome": "The top is a saddle that was converged on DFT's forces, with a negative curvature along its mode. DFT relaxations from its two sides gave the structures before and after it. Those could stop at 0.05 eV/Å, so either may be a shelf and no true minimum.", "top_above_the_reactants_eV": {"rev-vdW-DF2": -0.17, "r²SCAN+rVV10": -0.18, "optB88-vdW": -0.15, "RPBE": -0.05, "range": "0.13 eV, 95% of their mean size (0.03 eV without RPBE)"}, "reaction_energy_eV": {"rev-vdW-DF2": -0.47, "r²SCAN+rVV10": -0.59, "optB88-vdW": -0.47, "RPBE": -0.35, "range": "0.24 eV, 51% of their mean size (0.12 eV without RPBE)", "signs": "agree"}, "rates": {"about": "By transition-state theory, at kT/h over the highest in free energy of the top and the two sides, with no tunnelling, diffusion or count of equivalent paths. Where two fragments meet, a constant is per site, and is to be multiplied by both coverages. The adsorbate's atoms vibrate harmonically on a rigid slab, with imaginary modes and those under 50 cm⁻¹ raised to that, which understates the entropy of what is loosely bound.", "°C": [200, 300, 400], "forward": {"rev-vdW-DF2_zero_point_change_to_the_top_eV": -0.09, "rev-vdW-DF2_prefactor_over_the_top_at_300_°C_per_s": "1.6e+11", "log10_rate_constant_per_s": {"rev-vdW-DF2": [13.0, 13.1, 13.1], "r²SCAN+rVV10": [13.0, 13.1, 13.1], "optB88-vdW": [13.0, 13.1, 13.0], "RPBE": [12.8, 12.4, 12.2], "range": [0.2, 0.7, 0.9], "range_without_RPBE": [0.0, 0.0, 0.1]}}, "backward": {"rev-vdW-DF2_zero_point_change_to_the_top_eV": -0.12, "rev-vdW-DF2_prefactor_over_the_top_at_300_°C_per_s": "5.7e+12", "log10_rate_constant_per_s": {"rev-vdW-DF2": [9.8, 10.8, 11.4], "r²SCAN+rVV10": [8.5, 9.7, 10.6], "optB88-vdW": [9.8, 10.8, 11.3], "RPBE": [10.9, 11.2, 11.5], "range": [2.4, 1.5, 0.9], "range_without_RPBE": [1.3, 1.1, 0.8]}}}, "in_rev-vdW-DF2": {"apart": {"H2O*": "O to 1 Ir", "O*": "O to 2 Ir", "OH*": "O to 2 Ir"}, "along_the_path": {"before": {"eV_against_the_top_on_the_structures_mesh": -0.09, "parting_O1–H3_Å": 1.02, "forming_H3–O4_Å": 1.64, "bonded": "O to 1 Ir; O to 2 Ir"}, "top": {"eV_against_the_top_on_the_structures_mesh": 0.0, "parting_O1–H3_Å": 1.22, "forming_H3–O4_Å": 1.22, "bonded": "O to 1 Ir; O to 2 Ir"}, "after": {"eV_against_the_top_on_the_structures_mesh": -0.52, "parting_O1–H3_Å": 1.73, "forming_H3–O4_Å": 1.0, "bonded": "O to 2 Ir (×2)"}}, "at_the_top": {"bonds_to_the_slab_Å": {"O1–Ir(s)": [2.1], "O4–Ir(s)": [2.01, 2.03]}, "own_bonds_Å": {"O1–H2": 0.98, "O1–H3": 1.22, "H3–O4": 1.22}, "bader_charge_e": -0.78, "bader_charges_e": {"O1": -1.04, "H2": 0.56, "H3": 0.61, "O4": -0.91}, "work_function_eV": {"clean": 5.81, "with_it": 5.63}, "d_band_centre_of_the_bonded_atoms_when_clean_eV": -2.02, "largest_move_of_a_slab_atom_Å": 0.12, "wavenumbers_cm-1": "901i 125 195 349 422 494 537 652 826 1248 1519 3630", "structure_Å": "O1 0.00 0.00 2.07; H2 -0.61 0.68 2.43; H3 -0.54 -1.08 1.93; O4 -0.83 -2.19 1.50; Ir(s) 0.51 0.44 0.08; Ir(s) -2.29 -2.32 0.10; Ir(s) 0.57 -2.38 0.07"}}, "notes": ["In rev-vdW-DF2, r²SCAN+rVV10, optB88-vdW, RPBE the top lies below the reactants or the products, so the barrier is only the rise to the higher of those."], "notes_on_the_results": {"doubts": ["The minimum just after the top lies 0.26 eV below the products apart, so the way back from there is that much higher.", "The minimum just before the top, with the reactants side by side, lies 0.28 eV below them apart, so the barrier from there is that much higher."]}, "run_times": ["a search for a fragment's poses with the learned potential PET-MAD (83 atoms): 185 s on 16 vCPUs (Intel Xeon).", "a search for a step's saddles with the learned potential PET-MAD (84 atoms): 1,096 s on 16 vCPUs (Intel Xeon).", "rev-vdW-DF2 search for a saddle and its ends in our DFT code, with the learned potential PET-MAD choosing the steps (84 atoms): 1,089 s on 16 vCPUs (Intel Xeon).", "rev-vdW-DF2 relaxation of a slab in our DFT code (80 atoms): 58 s on 16 vCPUs (Intel Xeon).", "rev-vdW-DF2 single point on a slab in our DFT code, with a search for lower electronic states, 3 runs (80 to 84 atoms): 42 to 485 s each on 16 vCPUs (AMD EPYC, Intel Xeon).", "r²SCAN+rVV10 single point on a slab in our DFT code, with a search for lower electronic states, 2 runs (80 to 84 atoms): 184 to 395 s each on 16 vCPUs (AMD EPYC, Intel Xeon).", "optB88-vdW single point on a slab in our DFT code, with a search for lower electronic states, 2 runs (80 to 84 atoms): 55 to 99 s each on 16 vCPUs (AMD EPYC, Intel Xeon).", "RPBE single point on a slab in our DFT code, with a search for lower electronic states, 2 runs (80 to 84 atoms): 69 to 84 s each on 16 vCPUs (AMD EPYC, Intel Xeon).", "searches for saddles and their ends with a learned potential, and not DFT (84 atoms): 11 s on one shared H100.", "rev-vdW-DF2 force constants of an adsorbate by finite differences in our DFT code (84 atoms): 554 s on 16 vCPUs (Intel Xeon)."]}